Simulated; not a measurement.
{"formula": "Nb2Ru5GaB2", "space_group": "P4/mbm", "property": "barrier to an atom's migration", "of": {"atom": "B", "mechanism": "vacancy", "path": "the easiest"}, "method": {"name": "r²SCAN in a supercell, on paths from nudged elastic bands in the learned potential PET-MAD", "program": "The DFT code, with UPET 0.3.1 and ASE 3.30 for the paths", "known_error": ""}, "notes": ["The barrier is the least energy, above the lowest form of one isolated vacancy, at which the hops that were found join into an endless path. The energy to make the vacancy, its binding to other defects, and zero-point motion are left out.", "The supercell has 60 atoms and repeats every 9.0 Å, with the crystal's lattice held. The vacancy is neutral, since the crystal is a metal.", "The potential's own figures and the size corrections come from structures that the learned potential PET-MAD relaxed and DFT didn't. The potential was trained on r²SCAN.", "Each energy has its own size correction, for the strain between the defect and its periodic copies, which the potential finds in a cell of 240 atoms.", "The search follows a limited number of forms and hops, and can miss a lower path.", "Fixed settings of the search for hops, unless a run says otherwise: BFGS relaxes the defect's forms to 0.015 eV/Å or for 150 steps, whichever comes first. Each hop is first relaxed halfway along, in up to 5 of the roomiest ways past the atoms in between. Only hops that may bear on a barrier, and a few more, get a band, by one of those ways. Another way gets one only if its middle lies below that band's top, so a lower way can be missed. A band starts with 5 to 9 images between its ends, and has springs of 1 eV/Å² and the improved tangent. FIRE moves it to 0.3 eV/Å or for 25 steps, and then, with its top image climbing and looser limits for the others, to 0.04 eV/Å or for 80 steps. A band that passes a resting place is split there. A top image that hasn't settled is then moved on its own, by BFGS. A hop is given up if its ends relax to other places, if over 0.12 eV/Å is left on its top image, or if an atom jumps over 2.2 Å between images. In a larger cell BFGS relaxes each form and saddle to 0.01 eV/Å or for 110 steps, with a saddle kept from moving along its unstable mode, or along its band if none is found. It counts as lost there if its fastest atom's distance to one of its 4 nearest neighbours changes by over 0.3 Å. Any band still running 120 minutes into the search is stopped, and so is any relaxation at 180 minutes.", "Fixed settings of the denser bands in PET-MAD: up to 12 hops that still have no saddle, and may decide the easiest path or the barrier that was asked for, get such bands from two starts, and keep the lower. Those have 7 to 35 images between their ends, whatever number the run has set, and springs of 5 eV/Å². FIRE moves them whole for up to 250 steps, and only then do their top images climb, by BFGS. They are given up 220 minutes into the search, and in this potential the search's other two limits on time are 180 minutes longer than usual.", "Fixed settings of DFT's correction of a hop: it takes up to 10 quasi-Newton steps, which start from the potential's force constants and move no atom over 0.2 Å. They end once the next is predicted to change the energy by under 0.02 eV, or 0.06 after the last that is allowed, and that change is added. A saddle whose first forces reach 0.15 eV/Å (rms) is also tested by a step off it, if any step is left."], "caution": "Some of these results are doubtful; see the notes after them.", "structure": {"cell": {"a": 9.249, "c": 2.984}, "sites": [["Nb", "4g", 0.1762, 0.6762, 0], ["Ru", "2c", 0, 0.5, 0.5], ["Ru", "8j", 0.0695, 0.2153, 0.5], ["Ga", "2a", 0, 0, 0], ["B", "4g", 0.375, 0.875, 0]], "relaxed_in": "r²SCAN", "starting_structure": "a calculated one from the Alexandria database"}, "values": {"barrier_eV": 3.59, "path_crosses_the_crystal": "along c", "hops_calculated_in_DFT": [{"between": "two B sites", "length_Å": 2.98, "direction": "along c", "saddle_above_the_lowest_form_eV": 3.59}], "neighbours_of_the_moving_atom": {"at_the_limiting_saddle": "3 Ru at 1.85 to 2.14 Å and 2 Nb at 2.44 Å", "nearest_other_atom_there": "Ru at 3.29 Å", "nearest_Ru_there_had_they_not_moved": "1.41 to 2.23 Å", "nearest_Ru_when_it_is_on_its_lattice_site": "6 at 2.16 to 2.21 Å"}, "size_correction_in_the_barrier_eV": -0.01, "by_the_learned_potential_alone": {"barrier_eV": 3.89, "energies_along_the_limiting_hop_without_size_correction_eV": [0.0, 1.34, 3.28, 3.9, 3.14, 1.18, 0.0], "limiting_hop_bows_by_Å": 0.6}}, "ground_state": {"method": "r²SCAN", "program": "dft", "energy_above_hull_meV_per_atom": 0, "magnetic_order": "none"}, "notes_on_the_results": {"notes": ["On the potential's vacancy and saddle, r²SCAN found forces of 0.14 eV/Å (rms). Relaxing them in r²SCAN moved atoms by up to 0.04 Å. That took 1 step for the vacancy and 1 step for the saddle.", "Of 5 candidate hops, the potential has a finished band for each. With no correction for the cell's size, it has the limiting hop's top at 3.90 eV. The lowest hops that this calculation left to the potential are one of 3.27 Å along ⟨110⟩, with its top at 4.42 eV; one of 5.17 Å along ⟨210⟩, at 4.68 eV; one of 5.97 Å, at 4.77 eV.", "Joining hops into one network in all three directions takes 4.28 eV, by a calculation that rests partly on structures which only the potential relaxed.", "The potential's own barrier is rough, as any over 3 eV is, since a potential learns few cells that are so squeezed.", "In the supercell the potential has 3.90 eV for the saddle that limits its own easiest path, and on the same structures, with no atom moved, a second potential, PET-OMat, has 3.76 eV."]}, "run_times": {"this_property": ["The learned potential PET-MAD, relaxations and nudged elastic bands for a vacancy's hops, then single points of the smaller cell in PET-OMat (59 atoms, at least 5 paths, minima and saddles relaxed again with 239 atoms): 23 min on 16 vCPUs (Intel Xeon).", "The learned potential PET-MAD, finite-difference Hessian to precondition DFT's steps, 2 runs (59 atoms): 40 to 45 s each on 4 vCPUs (Intel Xeon).", "r²SCAN single point, 5 runs (59 atoms, 5×5×5 k-mesh): 62 s to 2.8 min each on 16 vCPUs, summing to 7.8 min.", "Together these used 8.4 vCPU-hours."]}}